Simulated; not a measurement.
{"formula": "KGeAsSe3", "space_group": "P2_1/m", "property": "spin–orbit splittings at the band edges", "method": {"name": "r²SCAN with spin–orbit coupling", "program": "dft", "known_error": "In our tests on 11 semiconductors with no atom heavier than tellurium, r²SCAN's split-off energies were typically 5% under the measured ones (in Carrier and Wei, arXiv:cond-mat/0403409), while its gaps are usually too narrow, and its spin splittings have had only one test against measurement (Sakano et al., arXiv:1205.3005)."}, "notes": ["The bands, and so the gap, were made self-consistent with spin–orbit coupling, with no atom moved.", "The crystal has an inversion, which with time reversal keeps every level twofold, so no band's spins are split.", "Coordinates of k are in the reciprocal axes of the conventional cell."], "caution": "The crystal's structure or ground state is in some doubt; see the notes after the results.", "structure": {"cell": {"a": 8.392, "b": 3.858, "c": 10.589, "beta": 110.83}, "sites": [["K", "2e", 0.2315, 0.25, 0.2751], ["Ge", "2e", 0.1297, 0.25, 0.5533], ["As", "2e", 0.6338, 0.25, 0.149], ["Se", "2e", 0.124, 0.25, 0.7859], ["Se", "2e", 0.6077, 0.25, 0.9046], ["Se", "2e", 0.6574, 0.25, 0.4269]], "relaxed_in": "r²SCAN+rVV10", "starting_structure": "a calculated one from the Alexandria database"}, "values": {"r²SCAN_gap_without_the_coupling_eV": 0.88, "r²SCAN_gap_with_the_coupling_eV": 0.86, "valence_top_at": "near k = (0, 0.06, 0)", "conduction_bottom_at": "near k = (0.06, 0, −0.29)", "valence_spin_splitting_meV": 0, "valence_spin_splitting_coefficient_α_eV_Å": 0, "conduction_spin_splitting_meV": 0, "conduction_spin_splitting_coefficient_α_eV_Å": 0}, "ground_state": {"method": "r²SCAN+rVV10", "program": "dft", "energy_above_hull_meV_per_atom": 95, "magnetic_order": "none"}, "notes_on_the_results": {"notes": ["Without the coupling, neither edge is a threefold level that lies clear of the other bands, so no split-off energy is given.", "The remaining notes are on the crystal's structure and ground state.", "At its size, the gap in r²SCAN+rVV10 is typically 20 to 40% too narrow, by our tests, and can be under half the real one."]}, "run_times": {"this_property": ["r²SCAN single point, 2 runs (12 atoms): 15 s (36 k-points) and 16 s (120 k-points) on 4 vCPUs (Intel Xeon).", "r²SCAN single point with band energies, 3 runs (12 atoms, 70 k-points): from 7 s (bands at 37 k-points) to 37 s (bands at 142 k-points) on 16 vCPUs (Intel Xeon), summing to 61 s.", "r²SCAN single point with band energies (12 atoms, 70 k-points, bands at 10 k-points): 20 s on 4 vCPUs (Intel Xeon).", "r²SCAN+SOC single point with band energies (12 atoms, 48 k-points, with a search for the band edges over many further k-points): 32 s on 16 vCPUs (Intel Xeon).", "Together these used 28 vCPU-minutes."]}}